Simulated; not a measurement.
{"formula": "BaTeS2O8", "space_group": "C2/m", "property": "band gap", "method": {"name": "HSE06, without phonons or spin–orbit coupling, but for the values that name the coupling", "program": "dft", "known_error": "In our tests on 150 semiconductors to which it gave 1 to 4 eV, HSE06 missed the measured gap by 0.3 eV on average, and was up to about 1 eV too narrow in ionic ones."}, "notes": ["HSE06's band edges were sought on its k-mesh, at points where the ground state's bands lie at or near their edges, and where its own levels pointed to a narrower gap. So a place that symmetry doesn't fix is usually taken from those bands, and is only rough.", "The change that spin–orbit coupling makes to the gap is from HSE06 made self-consistent with it.", "Coordinates of k are in the reciprocal axes of the conventional cell."], "values": {"band_gap_eV": 3.46, "gap_type": "indirect", "valence_top_at": "near k = (0, 0.62, 0)", "conduction_bottom_at": "zone-boundary point k = (0, 0, 0.5)", "least_direct_gap_eV": 3.51, "least_direct_gap_at": "near k = (0, 0.53, 0)", "band_gap_with_spin_orbit_eV": 3.47, "least_direct_gap_with_spin_orbit_eV": 3.57}, "structure": {"cell": {"a": 11.231, "b": 5.358, "c": 6.777, "beta": 119.8}, "sites": [["Ba", "2a", 0, 0, 0], ["Te", "2d", 0, 0.5, 0.5], ["S", "4i", 0.2058, 0, 0.6961], ["O", "4i", 0.1646, 0, 0.456], ["O", "4i", 0.3532, 0, 0.8507], ["O", "8j", 0.1434, 0.2216, 0.752]], "relaxed_in": "r²SCAN", "starting_structure": "a calculated one from the Alexandria database"}, "ground_state": {"method": "r²SCAN", "program": "dft", "energy_above_hull_meV_per_atom": 90, "band_gap_eV": 2.62, "band_gap_with_spin_orbit_eV": 2.61, "magnetic_order": "none"}, "run_times": {"this_property": ["HSE06 single point with band energies, 2 runs (12 atoms): 11 s (3×3×3 k-mesh, bands at 3 k-points) and 24 s (60 k-points, bands at 8 k-points) on 16 vCPUs (AMD EPYC).", "HSE06+SOC single point with band energies (12 atoms, 3×3×3 k-mesh, bands at 3 k-points): 57 s on 16 vCPUs (AMD EPYC).", "Together these used 25 vCPU-minutes."]}}